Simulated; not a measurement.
{"formula": "Sr2Pd3Bi2", "space_group": "C2/m", "property": "plasma frequency and Fermi velocity", "method": {"name": "r²SCAN+rVV10", "program": "The DFT code and BoltzTraP2 26.3.1", "known_error": "In our tests on 28 metals, its plasma frequencies missed the measured ones by 13% in the median and were mostly too high, most of all in the magnets Fe and FeSn, at 1.7 and 2.6 times the measured."}, "notes": ["BoltzTraP2 interpolated the bands from 326 irreducible k-points. The sums over the Fermi surface are at 300 K, without spin–orbit coupling. The plasma frequency is Drude's, unscreened. All electrons are taken to have one mean free path λ, which isn't calculated. Correlations that make electrons heavier are left out."], "structure": {"cell": {"a": 11.549, "b": 4.516, "c": 7.183, "beta": 113.88}, "sites": [["Sr", "4i", 0.3663, 0, 0.2445], ["Pd", "2a", 0, 0, 0], ["Pd", "4i", 0.1023, 0, 0.4261], ["Bi", "4i", 0.3485, 0, 0.7557]], "relaxed_in": "r²SCAN+rVV10", "starting_structure": "a calculated one from the Alexandria database"}, "values": {"plasma_frequency_eV": 3.56, "rms_fermi_velocity_1e5_m_per_s": 5.2, "resistivity_times_mean_free_path_1e-16_ohm_m2": 21.8, "lowest_plasma_frequency_eV": 2.22, "highest_plasma_frequency_eV": 4.61, "resistivity_times_mean_free_path_along_best_axis_1e-16_ohm_m2": 14.4, "resistivity_times_mean_free_path_along_worst_axis_1e-16_ohm_m2": 47.0}, "ground_state": {"method": "r²SCAN+rVV10", "program": "dft", "energy_above_hull_meV_per_atom": 95, "magnetic_order": "none"}, "notes_on_the_results": {"notes": ["The plasma frequency is 4.61 eV along b, 3.45 at 22° from [101] and 2.22 at 6° from [10−1], with a root mean square of 3.56. On their own k-mesh, these sums have 0.44 states per eV and atom at the Fermi level.", "The resistivity times λ is 14.4 × 10⁻¹⁶ Ω m² along b, 21.3 at 19° from [101] and 47.0 at 9° from [10−1], with a harmonic mean of 21.8."]}, "run_times": {"this_property": ["r²SCAN+rVV10 single point with band energies, 3 runs (7 atoms, 288 k-points): from 11 s (bands at 139 k-points) to 21 s (bands at 320 k-points) on 16 vCPUs (AMD EPYC), summing to 45 s.", "BoltzTraP2, band interpolation and Boltzmann transport, 2 runs (7 atoms, 5 bands): 4 s (139 irreducible k-points) and 4 s (326 irreducible k-points) on 4 vCPUs.", "Together these used 13 vCPU-minutes."]}}